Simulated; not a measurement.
{"formula": "CaPTe3", "space_group": "P2_1/c", "property": "relaxed structure and formation energy", "method": {"name": "r²SCAN+rVV10", "program": "dft"}, "notes": ["A learned potential took the relaxation's first steps, and DFT finished it. No distortion of lower symmetry was looked for, except any that an order of spins or orbitals brings, so the crystal may be unstable against one.", "The values with spin–orbit coupling rest on a further run, with no atom moved. All the others leave it out.", "The hull is built from a list of measured and predicted phases of these elements, in the same method. Most of those were relaxed by a learned potential and then loosely by DFT, which in a few left the potential's cell as it was.", "A label such as Te1 counts that element's sites, in the structure's order.", "The formation energy is relative to fcc Ca, black P (measured enthalpies usually start from red P or else from white P, which lies higher) and trigonal Te.", "Our list of phases has no other structure of this formula, so none was compared.", "The gap in r²SCAN+rVV10 is typically 20 to 30% too narrow, by our tests."], "structure": {"cell": {"a": 7.448, "b": 7.939, "c": 12.485, "beta": 123.72}, "sites": [["Ca", "4e", 0.2136, 0.1081, 0.2524], ["P", "4e", 0.1188, 0.6019, 0.0589], ["Te", "4e", 0.1133, 0.1837, 0.9405], ["Te", "4e", 0.2702, 0.7148, 0.9415], ["Te", "4e", 0.3942, 0.0213, 0.7688]], "relaxed_in": "r²SCAN+rVV10", "before_relaxation": {"source": "a guess, made by putting other elements into another crystal's structure, and relaxing or resizing it with learned potentials", "space_group": "P2_1/c", "cell": {"a": 7.525, "b": 7.936, "c": 12.5, "beta": 123.67}, "sites": [["Ca", "4e", 0.2126, 0.1108, 0.2521], ["P", "4e", 0.1176, 0.603, 0.0574], ["Te", "4e", 0.1117, 0.1829, 0.9409], ["Te", "4e", 0.2669, 0.7154, 0.9393], ["Te", "4e", 0.3916, 0.0168, 0.767]]}}, "values": {"formation_energy_eV_per_atom": -0.703, "energy_above_hull_meV_per_atom": 67, "cohesive_energy_eV_per_atom": 3.36, "band_gap_eV": 1.36, "gap_is_direct": false, "least_direct_gap_eV": 1.52, "density_g_per_cm3": 4.91, "volume_Å3_per_atom": 30.7, "magnetic_order": "none", "formation_energy_with_spin_orbit_eV_per_atom": -0.7, "band_gap_with_spin_orbit_eV": 1.34, "least_direct_gap_with_spin_orbit_eV": 1.46, "dimensions_of_bonding": 3, "is_polar": false, "nearest_neighbours_Å": {"P–P": 2.24, "P–Te": 2.43, "Ca–Te": 3.19}, "neighbours": {"Ca": "8 Te at 3.19 to 3.71 Å", "P": "1 P at 2.24 Å and 3 Te (1 at 2.43 and 2 at 2.46 Å)", "Te1": "1 P at 2.43 Å and 3 Ca (1 at 3.25, 1 at 3.28 and 1 at 3.59 Å)", "Te2": "1 P at 2.46 Å and 3 Ca (1 at 3.34, 1 at 3.35 and 1 at 3.71 Å)", "Te3": "1 P at 2.46 Å and 2 Ca at 3.19 and 3.24 Å"}, "shortest_distances_of_other_pairs_Å": {"Ca–P": 3.98}, "lowest_mixture_of_other_formulas": [{"formula": "CaTe", "space_group": "Fm-3m", "share_of_atoms": 0.4, "formation_energy_eV_per_atom": -1.927, "structure_is_from": "the Materials Project"}, {"formula": "Te", "share_of_atoms": 0.4}, {"formula": "P", "share_of_atoms": 0.2}], "energy_above_that_mixture_meV_per_atom": 67}, "notes_on_the_results": {"notes": ["The relaxed crystal is itself among the listed phases, one built by analogy with a form of CaPSe₃.", "No moments survive from a start with parallel spins.", "The band gap is indirect, from a point near k = (0.17, 0, 0.17) to a point near k = (0.39, 0.33, −0.79). The least direct gap lies at a point near k = (0.31, 0.28, −0.71). Here k is in the reciprocal axes of the conventional cell."], "on_the_method": {"known_error": "On compounds with a large volume per atom in our tests, it missed measured formation enthalpies by 0.06 eV per atom and volumes by 1.7% on average. Its competing phases and elements may have used any of our builds. Put on one zero, their energies agreed within 0.13 meV per atom in nine of ten, but about one magnetic run in fifty ended in another state."}}, "run_times": {"relaxation_and_ground_state": ["The learned potential PET-MAD, first guess at the structure, which DFT may not use (20 atoms): 14 s on 4 vCPUs (Intel Xeon).", "r²SCAN+rVV10 single point, 2 runs (20 atoms): 14 s (18 k-points, spin-polarised) and 15 s (72 k-points) on 16 vCPUs (AMD EPYC).", "r²SCAN+rVV10 single point (20 atoms, 12 k-points): 18 s on 4 vCPUs (Intel Xeon).", "r²SCAN+rVV10 relaxation (20 atoms, 18 k-points, 7 steps): 13 s on 16 vCPUs (AMD EPYC).", "r²SCAN+rVV10 single point with band energies, 3 runs (20 atoms, 18 k-points): from 18 s (bands at 40 k-points) to 24 s (bands at 55 k-points) on 16 vCPUs (AMD EPYC), summing to 62 s.", "r²SCAN+rVV10+SOC single point with band energies (20 atoms, 12 k-points, bands at 17 k-points): 29 s on 16 vCPUs (AMD EPYC).", "Together these used 38 vCPU-minutes."]}}